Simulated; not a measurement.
{"material": "amorphous SiO₂/largely crystalline HfO₂ with an oxide layer of 50% Nb and 50% Sn", "family": "dipole layers between amorphous silica and largely crystalline hafnia", "design": {"dopant": "Sn", "codopant": "Nb", "share": 50}, "added_cations_1e14_per_cm2": {"Nb": 3.63, "Sn": 3.63}, "method": "Learned potentials made this structure. NEP89 quenched the two films, and PET-MAD relaxed them, and then, with every mass set to 25 u, melted the middle of the stack at 5000 K, held it at 3200 K for 4.5 ps, cooled it to 1400 K in 9 ps and then to 100 K, and relaxed it. r²SCAN at 500 eV (PAW, Γ point, dipole correction) then relaxed it for up to 12 steps, towards 0.12 eV/Å. Atoms tagged 0 stayed where the potentials put them, and those tagged 2 moved as one body. The undoped stacks' and crystalline oxides' values were calculated beforehand in the DFT code, with the same PAW files. A threshold shift is the vacuum step of a blank, which is the same stack with a layer of HfO₂, less this stack's.", "check_against_measurements": "This method missed its check: for six elements, differences between mean shifts were 0.32 V off, where 0.25 was allowed and predicting no change gives 0.44. That supports a large change's direction, and not its size. The other quantities are unchecked. No measured shift was compared for Nb. No measured shift was compared for Sn.", "limits": "There is no silicon channel, gate metal or fixed charge, and the layer was put at the interface by hand. The potentials have no explicit long-range electrostatics. PET-MAD's energies favour large dipoles more than r²SCAN's do, so it probably exaggerates differences between layers. The slab's free faces can set its gap. The melt's height is fixed by an assumed volume for each oxide, which the added thickness mostly repeats.", "note": "This is one small glass. Its step scatters from glass to glass by 0.6 to 1.2 V, depending on the layer, so only the mean of many is a prediction. A state's shares are as the DFT code divides it among the atoms, and another division would give other shares.", "zero_of_the_shifts": "The blank only adds HfO₂ to HfO₂, which should shift nothing, yet its vacuum step lies 0.26 ± 0.05 V from that of the stack with no layer, for an unknown cause. So the zero of these shifts is unsure by about that much, and those from the blank were mostly more negative than the measured ones. This layer's mean shift is negative from the blank and positive from the stack with no layer, so the calculation doesn't show which way it moves a threshold.", "threshold_shift_of_all_cells_V": {"mean": -0.095, "standard_error": 0.073, "cells": 119, "mean_from_the_stack_with_no_layer": 0.182}, "r2SCAN": {"vacuum_step_hafnia_less_silica_eV": -1.412, "slab_gap_eV": 3.384, "highest_filled_state_shares": {"Si": 0.02, "O": 0.96, "Hf": 0.01, "Nb": 0.01, "Sn": 0.01}, "lowest_empty_state_shares": {"Si": 0.0, "O": 0.46, "Hf": 0.07, "Nb": 0.18, "Sn": 0.28}, "threshold_shift_V": -0.116, "largest_force_left_eV_per_angstrom": 0.119, "dopants": {"Nb": {"effective_coordination_number": 4.77, "oxygen_bond_angstrom": 1.931, "share_of_its_oxygens_on_Si": 0.0, "share_of_its_oxygens_on_Hf": 0.6}, "Sn": {"effective_coordination_number": 4.44, "oxygen_bond_angstrom": 1.995, "share_of_its_oxygens_on_Si": 0.33, "share_of_its_oxygens_on_Hf": 0.33}}, "Si_O_Si_bridges": 45, "oxygens_on_one_Si": 6, "O_O_bonds": 0}, "structure_from_the_learned_potentials": {"cell_angstrom": [10.5, 10.5, 30.0], "elements": "Si O O O O O O O O O Si O Si O O Si Si Si O O O O Si O O O O O Si O O Si O O O Si Si O O O O O O O O Si O Si O O Si Si Si O Si Si Si Si O O Si O O Si O O O Si O O Si O O O Hf Hf Hf O O Hf Hf O O O O Hf O O O Hf O O Hf O O O Hf O O Hf Hf Hf O Hf O O O O Hf O Hf O O O Hf Hf O O O O Hf O Hf O Hf O O O O Hf O O O O O O O Hf O O O O Hf Hf O O O Nb Sn O Nb O O Sn O O O Sn O O Nb O Sn O O O O O Nb O", "tags": "10111111100010110000100100100100111111000100100010111111100011001100011121121111111122221112121212122121122122222111212221212212122211211121122211111111111111111111111111", "positions_angstrom": [[6.603, 4.402, 12.074], [1.604, 3.578, 8.825], [8.724, 1.633, 10.02], [0.465, 2.89, 11.016], [7.632, 5.632, 12.288], [8.123, 9.603, 9.913], [7.159, 0.449, 11.914], [5.819, 4.694, 10.642], [5.55, 9.256, 10.658], [5.848, 6.997, 9.188], [1.526, 3.075, 7.292], [8.261, 9.441, 5.561], [8.204, 1.657, 11.586], [1.726, 1.472, 7.227], [9.808, 6.998, 12.183], [0.534, 7.982, 11.88], [8.939, 3.014, 6.207], [4.393, 4.19, 7.234], [9.164, 0.213, 7.684], [5.529, 4.785, 6.176], [4.272, 0.931, 10.891], [5.599, 0.946, 6.39], [9.341, 0.075, 6.066], [0.452, 9.389, 12.7], [7.541, 5.536, 7.745], [2.897, 3.779, 6.629], [3.678, 2.194, 13.333], [0.413, 10.182, 5.805], [8.28, 0.438, 9.005], [1.954, 7.388, 12.366], [4.138, 5.215, 8.467], [7.196, 8.347, 6.193], [1.625, 5.247, 11.006], [7.505, 8.244, 12.03], [0.596, 0.375, 10.08], [0.433, 1.321, 11.403], [1.368, 9.503, 9.65], [7.507, 3.053, 11.912], [1.435, 9.415, 8.045], [3.192, 10.084, 6.156], [8.231, 4.339, 5.504], [9.607, 1.259, 12.344], [5.116, 2.912, 7.93], [6.744, 0.899, 8.719], [8.344, 6.734, 9.976], [7.1, 5.345, 6.186], [7.702, 2.66, 7.231], [7.386, 6.855, 8.689], [2.868, 9.394, 10.254], [7.171, 6.848, 5.506], [1.666, 3.761, 10.411], [4.927, 5.786, 9.8], [3.294, 1.808, 11.822], [0.823, 9.085, 17.56], [4.323, 10.057, 10.008], [8.311, 6.895, 11.598], [7.059, 9.518, 11.157], [1.708, 10.411, 6.788], [7.702, 8.119, 7.723], [9.097, 1.572, 5.415], [2.658, 2.329, 14.642], [3.222, 5.315, 13.245], [4.488, 10.1, 8.385], [6.295, 1.896, 7.528], [0.542, 8.273, 10.28], [1.867, 1.021, 12.17], [5.653, 8.899, 6.211], [4.717, 10.113, 6.776], [10.487, 3.394, 6.718], [3.064, 3.13, 10.935], [2.739, 6.042, 11.918], [3.909, 6.438, 10.862], [4.707, 5.983, 24.584], [1.169, 6.025, 20.876], [5.205, 5.992, 19.437], [6.146, 9.486, 23.058], [0.062, 2.468, 19.1], [0.323, 2.448, 17.149], [3.289, 6.141, 15.963], [7.986, 0.744, 20.506], [2.596, 7.666, 20.43], [3.795, 2.55, 20.699], [6.466, 2.566, 20.813], [6.494, 5.981, 20.969], [2.266, 5.985, 24.533], [0.896, 2.485, 23.052], [9.958, 9.485, 24.584], [5.031, 0.736, 22.766], [6.654, 4.503, 18.862], [5.274, 2.567, 19.18], [9.328, 0.696, 18.856], [10.28, 7.735, 22.77], [5.177, 9.525, 19.357], [5.032, 7.734, 22.771], [6.65, 2.536, 17.306], [10.282, 4.236, 22.768], [7.379, 8.014, 16.998], [2.266, 2.485, 24.526], [5.779, 0.375, 15.321], [8.812, 4.233, 24.161], [6.149, 2.485, 23.063], [7.959, 4.246, 20.439], [9.958, 5.984, 24.584], [8.047, 7.734, 20.509], [3.618, 9.516, 20.704], [5.032, 4.234, 22.77], [2.307, 0.732, 22.571], [3.612, 3.188, 15.648], [0.897, 5.986, 23.058], [2.266, 9.488, 24.531], [3.56, 4.232, 24.158], [7.517, 2.487, 24.54], [7.56, 4.23, 22.577], [6.672, 0.639, 18.994], [2.61, 4.238, 20.484], [0.036, 5.888, 19.018], [7.559, 0.74, 22.577], [1.254, 2.513, 20.941], [7.558, 7.734, 22.576], [4.707, 9.484, 24.582], [3.56, 0.733, 24.156], [8.99, 9.517, 20.713], [6.146, 5.983, 23.06], [4.151, 4.288, 18.952], [3.561, 7.733, 24.16], [7.516, 9.488, 24.531], [6.44, 9.438, 20.932], [2.31, 4.236, 22.572], [1.093, 9.188, 20.662], [8.811, 7.734, 24.16], [9.96, 2.483, 24.581], [10.28, 0.734, 22.766], [9.054, 5.937, 20.585], [3.754, 5.963, 20.846], [4.707, 2.482, 24.585], [1.262, 8.088, 15.1], [4.192, 0.825, 18.95], [2.701, 0.85, 20.481], [7.517, 5.986, 24.533], [5.942, 4.966, 16.082], [1.263, 4.198, 19.024], [2.309, 7.734, 22.576], [0.896, 9.485, 23.056], [8.812, 0.734, 24.161], [9.525, 7.804, 18.949], [8.343, 9.709, 16.709], [8.178, 6.194, 17.018], [7.493, 4.439, 16.905], [4.388, 4.805, 14.764], [5.727, 4.271, 13.396], [4.866, 9.226, 15.403], [3.399, 8.782, 16.536], [1.315, 3.274, 14.43], [6.976, 0.621, 16.935], [9.204, 4.2, 18.657], [1.775, 7.03, 18.63], [6.754, 7.613, 18.926], [0.286, 3.957, 15.973], [6.17, 7.879, 15.364], [2.193, 0.822, 15.073], [2.054, 7.361, 16.618], [5.775, 9.4, 17.369], [1.853, 9.681, 14.04], [8.782, 3.876, 15.69], [9.031, 2.512, 20.626], [0.563, 5.765, 16.793], [4.224, 7.717, 19.065], [1.307, 0.765, 19.101], [0.011, 9.63, 19.048], [3.801, 9.271, 13.852]]}, "structure_after_r2SCAN": {"cell_angstrom": [10.5, 10.5, 30.0], "elements": "Si O O O O O O O O O Si O Si O O Si Si Si O O O O Si O O O O O Si O O Si O O O Si Si O O O O O O O O Si O Si O O Si Si Si O Si Si Si Si O O Si O O Si O O O Si O O Si O O O Hf Hf Hf O O Hf Hf O O O O Hf O O O Hf O O Hf O O O Hf O O Hf Hf Hf O Hf O O O O Hf O Hf O O O Hf Hf O O O O Hf O Hf O Hf O O O O Hf O O O O O O O Hf O O O O Hf Hf O O O Nb Sn O Nb O O Sn O O O Sn O O Nb O Sn O O O O O Nb O", "tags": "10111111100010110000100100100100111111000100100010111111100011001100011121121111111122221112121212122121122122222111212221212212122211211121122211111111111111111111111111", "positions_angstrom": [[6.692, 4.373, 11.96], [1.604, 3.578, 8.825], [8.764, 1.616, 10.004], [0.508, 2.868, 11.028], [7.675, 5.623, 12.253], [8.136, 9.596, 9.901], [7.21, 0.442, 11.908], [5.936, 4.653, 10.518], [5.573, 9.243, 10.671], [5.848, 6.997, 9.188], [1.526, 3.075, 7.292], [8.261, 9.441, 5.561], [8.277, 1.63, 11.574], [1.726, 1.472, 7.227], [9.849, 6.995, 12.177], [0.585, 7.962, 11.854], [8.939, 3.014, 6.207], [4.393, 4.19, 7.234], [9.164, 0.213, 7.684], [5.529, 4.785, 6.176], [4.324, 0.949, 10.771], [5.599, 0.946, 6.39], [9.341, 0.075, 6.066], [0.551, 9.366, 12.689], [7.541, 5.536, 7.745], [2.897, 3.779, 6.629], [3.893, 2.075, 13.243], [0.413, 10.182, 5.805], [8.28, 0.438, 9.005], [2.022, 7.375, 12.299], [4.138, 5.215, 8.467], [7.196, 8.347, 6.193], [1.652, 5.238, 10.997], [7.547, 8.241, 12.02], [0.642, 0.362, 10.084], [0.506, 1.299, 11.411], [1.397, 9.489, 9.646], [7.627, 3.05, 11.871], [1.435, 9.415, 8.045], [3.192, 10.084, 6.156], [8.231, 4.339, 5.504], [9.67, 1.213, 12.332], [5.116, 2.912, 7.93], [6.744, 0.899, 8.719], [8.368, 6.742, 9.96], [7.1, 5.345, 6.186], [7.702, 2.66, 7.231], [7.386, 6.855, 8.689], [2.896, 9.368, 10.26], [7.171, 6.848, 5.506], [1.691, 3.75, 10.408], [4.968, 5.751, 9.778], [3.385, 1.796, 11.754], [1.25, 8.93, 17.301], [4.35, 10.028, 9.992], [8.353, 6.896, 11.58], [7.086, 9.513, 11.148], [1.708, 10.411, 6.788], [7.702, 8.119, 7.723], [9.097, 1.572, 5.415], [2.867, 2.184, 14.54], [3.235, 5.29, 13.269], [4.488, 10.1, 8.385], [6.295, 1.896, 7.528], [0.56, 8.257, 10.259], [1.966, 1.008, 12.133], [5.653, 8.899, 6.211], [4.717, 10.113, 6.776], [10.487, 3.394, 6.718], [3.103, 3.143, 10.926], [2.784, 5.993, 11.919], [3.99, 6.351, 10.898], [5.32, 5.783, 24.319], [1.757, 5.826, 20.64], [5.74, 5.799, 19.157], [6.758, 9.286, 22.793], [0.611, 2.283, 18.844], [0.788, 2.301, 16.893], [3.698, 6.061, 15.893], [8.525, 0.552, 20.22], [3.173, 7.474, 20.188], [4.356, 2.33, 20.447], [7.037, 2.348, 20.535], [7.057, 5.805, 20.673], [2.878, 5.785, 24.268], [1.508, 2.285, 22.787], [10.57, 9.284, 24.319], [5.644, 0.536, 22.501], [7.182, 4.298, 18.592], [5.793, 2.348, 18.934], [9.867, 0.489, 18.592], [10.892, 7.535, 22.505], [5.738, 9.306, 19.087], [5.645, 7.534, 22.506], [7.041, 2.341, 17.011], [10.894, 4.036, 22.503], [7.72, 7.856, 16.6], [2.878, 2.285, 24.261], [6.122, 0.249, 15.034], [9.424, 4.033, 23.896], [6.761, 2.284, 22.798], [8.515, 4.052, 20.164], [10.57, 5.784, 24.319], [8.586, 7.548, 20.221], [4.218, 9.308, 20.455], [5.644, 4.033, 22.505], [2.92, 0.532, 22.306], [3.762, 3.089, 15.56], [1.509, 5.785, 22.793], [2.878, 9.288, 24.266], [4.172, 4.032, 23.894], [8.129, 2.287, 24.275], [8.172, 4.03, 22.312], [7.219, 0.427, 18.681], [3.177, 4.032, 20.222], [0.566, 5.703, 18.824], [8.172, 0.54, 22.312], [1.837, 2.306, 20.673], [8.171, 7.534, 22.311], [5.319, 9.284, 24.317], [4.172, 0.533, 23.891], [9.561, 9.336, 20.458], [6.758, 5.783, 22.795], [4.689, 4.083, 18.707], [4.173, 7.533, 23.895], [8.129, 9.288, 24.266], [7.028, 9.256, 20.658], [2.922, 4.036, 22.307], [1.698, 9.068, 20.452], [9.423, 7.534, 23.895], [10.572, 2.283, 24.316], [10.892, 0.534, 22.501], [9.599, 5.742, 20.367], [4.325, 5.771, 20.577], [5.319, 2.282, 24.32], [1.576, 7.952, 14.923], [4.728, 0.611, 18.692], [3.251, 0.624, 20.21], [8.129, 5.786, 24.268], [6.238, 4.77, 15.873], [1.807, 4.014, 18.783], [2.921, 7.534, 22.311], [1.509, 9.285, 22.791], [9.424, 0.534, 23.896], [10.08, 7.61, 18.755], [8.726, 9.523, 16.312], [8.51, 6.032, 16.699], [7.829, 4.284, 16.621], [4.542, 4.698, 14.672], [5.738, 4.204, 13.211], [5.175, 9.123, 15.112], [3.76, 8.7, 16.306], [1.532, 3.099, 14.217], [7.385, 0.447, 16.601], [9.741, 4.042, 18.42], [2.249, 6.92, 18.433], [7.274, 7.507, 18.619], [0.605, 3.851, 15.78], [6.431, 7.729, 15.038], [2.456, 0.668, 14.976], [2.418, 7.3, 16.448], [6.173, 9.249, 17.053], [2.09, 9.575, 13.89], [9.141, 3.694, 15.432], [9.59, 2.316, 20.352], [0.949, 5.639, 16.615], [4.748, 7.516, 18.785], [1.846, 0.574, 18.826], [0.543, 9.457, 18.857], [4.028, 9.191, 13.616]]}, "run_times": ["melt and quench of 2 cells with the learned potential PET-MAD, 64 runs (170 atoms): 2,131 to 8,545 s each on 4 vCPUs (AMD EPYC, Intel Xeon).", "r²SCAN relaxation, 128 runs (170 atoms): 104 to 881 s each on 16 vCPUs (AMD EPYC, Intel Xeon).", "HSE06 single point, 3 runs (170 atoms): 659 to 1,040 s each on 16 vCPUs (AMD EPYC, Intel Xeon)."]}